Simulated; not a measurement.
{"formula": "RuO2", "space_group": "P4_2/mnm", "property": "dilute substitutional solute", "of": {"solute": "Se"}, "method": {"name": "r²SCAN supercell, relaxed in a fixed cell and corrected for its strain", "program": "dft", "known_error": "In pure non-magnetic metals, plain r²SCAN missed 22 measured heats of solution by 0.13 eV on average and up to 0.5, 32 changes of volume by 0.6 Å³ and up to 3.8, with transition metals' the worst, and 18 bindings with a vacancy by 0.07 eV and up to 0.2, and all three heats at saturation were 0.3 to 0.7 eV too high; no compound was checked; no magnet was checked in this functional."}, "notes": ["One atom of Se took the place of one of Ru or O in an antiferromagnetic supercell of 72 atoms that repeats every 9.3 Å, and the atoms were relaxed in the fixed cell. Each of two unlike sites was calculated.", "No site between the atoms was calculated. Each relaxation kept its starting symmetry, so a lower form with less would have been missed. Zero-point motion and the entropy of vibrations are left out.", "The remaining notes are on the crystal's structure and ground state.", "Without a U, r²SCAN can turn an insulating oxide or halide with moments into a metal.", "r²SCAN can give a metal moments that are too large, or that the real one lacks, and can choose the wrong order."], "caution": "The crystal's structure or ground state is in some doubt; see the notes after the results.", "structure": {"cell": {"a": 4.497, "c": 3.111}, "sites": [["Ru", "2a", 0, 0, 0], ["O", "4f", 0.3045, 0.3045, 0]], "relaxed_in": "r²SCAN", "starting_structure": "a measured one from the Crystallography Open Database"}, "values": {"replaces": "Ru", "heat_of_solution_from_its_element_eV": 1.27, "chemical_potential_of_the_replaced_atom_for_that_heat_from_its_element_eV": -1.38, "heat_of_solution_at_saturation_eV": 1.36, "change_of_volume_Å3_per_solute_atom": 0.6}, "ground_state": {"method": "r²SCAN", "program": "dft", "energy_above_hull_meV_per_atom": 0, "magnetic_order": "antiferromagnetic"}, "notes_on_the_results": {"notes": ["Its heat of solution on Ru is 1.27 eV, counted from trigonal Se (space group P3_121). That is for the growth of the host that favours the solute most, with a chemical potential, counted from the element at 0 K, of −1.38 eV for Ru, in equilibrium with O₂ gas at 1000 K and 1 bar. It would be 2.65 eV on O, in the growth that favours each. At saturation the heat on Ru is 1.36 eV, with chemical potentials, counted from the elements at 0 K, of −0.10 eV for Se and −1.38 eV for Ru, in equilibrium with O₂ gas at 1000 K and 1 bar and solid RuSe₂ from the Materials Project. The higher that is, the less dissolves.", "Relaxing moves the nearest atoms: 6 O by 0.02 Å inwards on average. By the cell's stress and the host's bulk modulus, each atom of Se would swell the crystal by 0.6 Å³, or 6% of a mean atom's volume. The Se has next to no moment.", "The remaining notes are on the crystal's structure and ground state.", "The ground state leaves out spin–orbit coupling, which is strong on Ru, and can change or remove the moments, and with them the order and any gap."]}, "run_times": {"this_property": ["Choice of a supercell: 2 s on 16 vCPUs (AMD EPYC).", "r²SCAN single point, 4 runs (spin-polarised): from 39 s (6 atoms, 2,520 k-points) to 7.7 min (72 atoms, 210 k-points) on 16 vCPUs, summing to 10 min.", "r²SCAN single point (72 atoms, 210 k-points, spin-polarised): 7.9 min on 32 vCPUs (AMD EPYC).", "r²SCAN relaxation in a fixed cell, 4 runs (72 atoms, 3×3×3 k-mesh, spin-polarised): from 1.8 min (5 steps) to 4.0 min (8 steps) on 16 vCPUs (AMD EPYC), summing to 11 min.", "Together these used 9.8 vCPU-hours.", "Its runs, timed or not, include those on the perfect crystal, but not any shared ones behind its elements' energies and its competing phases."]}}